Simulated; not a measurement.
{"formula": "CuInO2", "space_group": "R-3m", "property": "the optical frequencies, with the atoms that move in each", "method": {"name": "lattice dynamics at Γ, starting from the crystal as relaxed in HSEsol", "program": "our DFT code", "run_in": "HSEsol", "as_run": ["Our DFT code calculated the vibrations at Γ by perturbation theory in HSEsol, for the relaxed crystal."], "in_general": "The harmonic frequencies at the zone centre of the primitive cell are calculated in the ground state's own method and magnetic order, for a metal or an insulator. They leave out the longitudinal shift, anharmonicity and the rest of the zone, so they can't show that a crystal is stable. Against 15 or more crystals' measurements, r²SCAN's and HSE06's highest frequency was typically 2 or 3% off, more if soft. Our DFT code gives the force constants, or VASP the forces on displaced atoms, from which our own scripts take them. The scripts impose the crystal's symmetry and the acoustic sum rule, and find the modes."}, "notes": ["Our DFT code calculated the vibrations at Γ by perturbation theory in HSEsol, for the relaxed crystal."], "structure": {"cell": {"a": 3.279, "c": 17.178}, "sites": [["Cu", "3a", 0, 0, 0], ["In", "3b", 0, 0, 0.5], ["O", "6c", 0, 0, 0.1058]], "relaxed_in": "HSEsol", "starting_structure": "a measured one from the Crystallography Open Database"}, "values": {"lowest_optical_vibration_at_Γ_in_cm⁻¹": 129, "highest_vibration_at_Γ_without_the_longitudinal_shift_in_cm⁻¹": 697}, "notes_on_the_results": {"notes": ["Optical vibrations at Γ in cm⁻¹, each with the element that has the largest share of its kinetic energy: 129 (×2, 68% Cu), 280 (48% Cu), 354 (×2, 100% O), 387 (×2, 83% O), 638 (77% O), 697 (100% O). In a polar crystal these are the transverse frequencies.", "Each element's frequency in cm⁻¹, if one of its atoms moved in every primitive cell, all in step, with the other atoms held, as a root mean square over sites and directions: Cu 226, In 179 and O 467. That leaves out the forces between an atom and its own copies, the nearest 3.3 Å away, so an atom that moved alone could be far faster. The root mean square of all the frequencies at Γ, with the three acoustic ones as zero, is 360 cm⁻¹."]}, "run_times": {"this_calculation": ["Our DFT code, HSEsol DFPT Γ-point phonons with their ground state (4 atoms, 500 k-points): 11 min on 16 vCPUs (Intel Xeon)."]}}